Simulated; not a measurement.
{"formula": "Pt3AuSn6", "space_group": "R-3m", "property": "relaxed structure and formation energy", "method": {"name": "r²SCAN", "program": "our DFT code", "known_error": "On alloys and other crystals with few anions or none in our tests, it missed measured formation enthalpies by 0.05 eV per atom and volumes by 1.5% on average. Its competing phases and elements may have used any of our builds. Put on one zero, their energies agreed within 0.13 meV per atom in nine of ten, but about one magnetic run in fifty ended in another state."}, "notes": ["A learned potential took the relaxation's first steps, and DFT finished it. No distortion of lower symmetry was looked for, except any that an order of spins or orbitals brings, so the crystal may be unstable against one.", "The values with spin–orbit coupling rest on a further run, with no atom moved. All the others leave it out. In our tests on six compounds, our DFT code and VASP differed by 0.01 eV per atom on average in the coupling's effect on the formation energy.", "The hull is built from a list of measured and predicted phases of these elements, in the same method. Most of those were relaxed by a learned potential and then loosely by DFT, which in a few left the potential's cell as it was.", "In our tests the cohesive energies of 22 transition metals missed by 0.4 eV per atom on average, and a compound carries its elements' errors in proportion.", "The states at the Fermi level are averaged over about 0.1 eV.", "A label such as Pt1 counts that element's sites, in the structure's order.", "The formation energy is relative to fcc Pt, fcc Au and grey Sn.", "Our list of phases has no other structure of this formula, so none was compared.", "r²SCAN puts grey tin, the reference for Sn, about 0.1 eV per atom too far below white tin, the metal (against the real difference in Mehl et al., arXiv:2010.07168). So a metal's formation energy can be about 0.1 eV too high for each Sn atom, as our fit to measured intermetallics also finds, with a wide scatter. That changes its energy above the hull only where elemental Sn is a competing phase."], "structure": {"cell": {"a": 4.444, "c": 39.057}, "sites": [["Pt", "3a", 0, 0, 0], ["Pt", "6c", 0, 0, 0.4293], ["Au", "3b", 0, 0, 0.5], ["Sn", "6c", 0, 0, 0.0733], ["Sn", "6c", 0, 0, 0.2046], ["Sn", "6c", 0, 0, 0.3591]], "relaxed_in": "r²SCAN", "before_relaxation": {"source": "a guess, made by putting other elements into another crystal's structure, and relaxing or resizing it with learned potentials", "space_group": "R-3m", "cell": {"a": 4.443, "c": 39.151}, "sites": [["Pt", "3a", 0, 0, 0], ["Pt", "6c", 0, 0, 0.4295], ["Au", "3b", 0, 0, 0.5], ["Sn", "6c", 0, 0, 0.0736], ["Sn", "6c", 0, 0, 0.2042], ["Sn", "6c", 0, 0, 0.3592]]}}, "values": {"formation_energy_eV_per_atom": -0.418, "energy_above_hull_meV_per_atom": 2, "cohesive_energy_eV_per_atom": 4.42, "band_gap_eV": 0.0, "states_at_fermi_level_per_eV_per_atom": 0.3, "unenhanced_sommerfeld_coefficient_mJ_per_K2_per_mol_of_atoms": 0.7, "density_g_per_cm3": 11.14, "volume_Å3_per_atom": 22.27, "magnetic_order": "none", "formation_energy_with_spin_orbit_eV_per_atom": -0.4, "band_gap_with_spin_orbit_eV": 0.0, "states_at_fermi_level_with_spin_orbit_per_eV_per_atom": 0.28, "dimensions_of_bonding": 3, "is_polar": false, "nearest_neighbours_Å": {"Pt–Sn": 2.71, "Pt–Au": 2.76}, "neighbours": {"Pt1": "8 Sn (6 at 2.76 and 2 at 2.86 Å) [cube]", "Pt2": "7 Sn (3 at 2.71, 1 at 2.74 and 3 at 2.87 Å) and 1 Au at 2.76 Å", "Au": "2 Pt at 2.76 Å and 6 Sn at 2.96 Å", "Sn1": "4 Pt (3 at 2.71 and 1 at 2.86 Å) and 6 Sn (3 at 3.17 and 3 at 3.36 Å)", "Sn2": "3 Pt at 2.87 Å, 3 Au at 2.96 Å and 3 Sn at 3.36 Å", "Sn3": "4 Pt (1 at 2.74 and 3 at 2.76 Å) and 6 Sn (3 at 3.17 and 3 at 3.26 Å)"}, "lowest_mixture_of_other_formulas": [{"formula": "Pt2AuSn4", "space_group": "R-3m", "share_of_atoms": 0.7, "formation_energy_eV_per_atom": -0.412, "structure_is_by_analogy": true}, {"formula": "PtSn2", "space_group": "Fm-3m", "share_of_atoms": 0.3, "formation_energy_eV_per_atom": -0.438, "structure_is_from": "the Materials Project"}], "energy_above_that_mixture_meV_per_atom": 2}, "notes_on_the_results": {"notes": ["The relaxed crystal is itself among the listed phases, one built by analogy with a form of Ni₃AuSi₆.", "No lower state came from starting with parallel spins."]}, "run_times": {"relaxation_and_ground_state": ["The learned potential PET-MAD, first guess at the structure, which DFT may not use (10 atoms): 15 s on 4 vCPUs (AMD EPYC).", "Our DFT code, r²SCAN single point, 5 runs (10 atoms): from 7 s (169 k-points, light settings) to 14 s (432 k-points) on 4 vCPUs (AMD EPYC), summing to 53 s.", "Our DFT code, r²SCAN relaxation (10 atoms, 196 k-points, 4 steps): 9 s on 16 vCPUs (AMD EPYC).", "Our DFT code, r²SCAN single point with band energies (10 atoms, 196 k-points, bands at 111 k-points): 10 s on 16 vCPUs (AMD EPYC).", "Our DFT code, r²SCAN single point with density of states (10 atoms, 100 k-points, 800-point k-mesh for the density of states): 11 s on 16 vCPUs (AMD EPYC).", "Our DFT code, r²SCAN+SOC single point with density of states (10 atoms, 100 k-points, 800-point k-mesh for the density of states): 23 s on 16 vCPUs (AMD EPYC).", "Together these used 19 vCPU-minutes."]}}